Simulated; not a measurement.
{"formula": "C24H24O2S6", "space_group": "P-1", "property": "orbital make-up of the electronic states", "method": {"name": "r²SCAN+rVV10, with Löwdin's projections of the states", "program": "our DFT code", "known_error": "In our tests on 61 crystals, our DFT code and VASP agreed within 0.05 eV on a centre and 1 point on a share nine times in ten, but another choice of orbitals often changes a share by 10 to 60% of itself, and typically moves a centre by 0.1 eV, or by 0.3 for an early metal's d and 0.7 for a metal's p."}, "notes": ["Our DFT code projects the states on free atoms' orbitals, made orthogonal by Löwdin's method, and our own script averages over energy, so counts and shares are approximate.", "A shell's centre is the mean energy of the middle 80% of its filled states, over all its element's atoms, and its marks are the means around their 10% and 90% points. Its count includes its share of the bonds, so a formally empty shell has one too.", "Energies are from the valence-band top, and states are counted down to −12 eV. A shell may have gaps between its marks, so its centre is a mean and needn't be a level. Weight in a distant band can pull a mark far out, and the centre too.", "The shares of the highest filled and the lowest empty state are means over any states that are degenerate with them. Those within 0.3 eV can differ, since a flatter band nearby can outweigh that state.", "The rest of the states lies in shells that aren't named, such as most elements' outer s, or in no orbital, as between the atoms."], "caution": "Some of these results are doubtful; see the notes after them.", "structure": {"cell": {"a": 6.232, "b": 8.571, "c": 11.401, "alpha": 79.26, "beta": 78.87, "gamma": 87.69}, "sites": [["C", "2i", -0.0033, 0.2277, 0.2362], ["C", "2i", 0.0079, 0.9269, 0.6995], ["C", "2i", 0.0815, 0.7835, 0.0583], ["C", "2i", 0.0895, 0.9488, 0.9906], ["C", "2i", 0.1477, 0.2144, 0.5498], ["C", "2i", 0.1958, 0.2657, 0.1573], ["C", "2i", 0.2878, 0.4664, 0.4019], ["C", "2i", 0.2907, 0.9834, 0.9108], ["C", "2i", 0.3358, 0.2947, 0.4547], ["C", "2i", 0.3475, 0.1423, 0.1599], ["C", "2i", 0.439, 0.8599, 0.9098], ["C", "2i", 0.4829, 0.54, 0.3087], ["H", "2i", -0.0009, 0.2146, 0.5121], ["H", "2i", 0.1137, 0.2702, 0.6305], ["H", "2i", 0.1416, 0.6919, 0.7548], ["H", "2i", 0.1438, 0.4708, 0.3592], ["H", "2i", 0.2292, 0.3791, 0.0971], ["H", "2i", 0.2458, 0.5352, 0.4753], ["H", "2i", 0.3266, 0.099, 0.8545], ["H", "2i", 0.3747, 0.2274, 0.3805], ["H", "2i", 0.3701, 0.4658, 0.6516], ["H", "2i", 0.4542, 0.6642, 0.272], ["H", "2i", 0.4822, 0.2901, 0.4954], ["H", "2i", 0.481, 0.5226, 0.7681], ["O", "2i", 0.064, 0.2855, 0.8656], ["S", "2i", 0.2298, 0.0101, 0.5954], ["S", "2i", 0.2366, 0.9763, 0.2636], ["S", "2i", 0.3385, 0.6875, 0.011]], "relaxed_in": "r²SCAN+rVV10", "starting_structure": "a measured one from the Crystallography Open Database"}, "values": {"filled_shells": {"C 2p": {"electrons_per_atom": 2.7, "centre_eV": -6.0, "lower_mark_eV": -9.7, "upper_mark_eV": -2.8}, "H 1s": {"electrons_per_atom": 0.7, "centre_eV": -6.34, "lower_mark_eV": -10.6, "upper_mark_eV": -3.8}, "O 2p": {"electrons_per_atom": 4.6, "centre_eV": -4.95, "lower_mark_eV": -8.0, "upper_mark_eV": -1.9}, "S 3p": {"electrons_per_atom": 3.8, "centre_eV": -4.32, "lower_mark_eV": -8.4, "upper_mark_eV": -1.6}}, "shares_within_0.3_eV_of_the_valence_band_top_percent": {"C 2p": 76, "S 3p": 16, "O 2p": 5, "H 1s": 1, "the rest": 2}, "shares_within_0.3_eV_of_the_conduction_band_bottom_percent": {"C 2p": 72, "O 2p": 15, "S 3p": 10, "the rest": 3}, "shares_of_the_highest_filled_state_percent": {"C 2p": 80, "S 3p": 12, "O 2p": 6, "the rest": 2}, "shares_of_the_lowest_empty_state_percent": {"C 2p": 74, "O 2p": 16, "S 3p": 7, "H 1s": 1, "the rest": 3}}, "ground_state": {"method": "r²SCAN+rVV10", "program": "our DFT code", "energy_above_hull_meV_per_atom": 155, "magnetic_order": "none"}, "notes_on_the_results": {"notes": ["What a shell has below the lowest energy that is counted, as in the 2s bands of N, O and F, is left out, so its count can be short. That limit may run through a band here, so the marks and centres of H 1s may depend on it.", "The remaining notes are on the crystal's structure and ground state.", "In our tests on crystals of molecules, so narrow a gap in r²SCAN+rVV10 was typically 25 to 40% narrower than HSE06's, which may itself be too narrow."]}, "run_times": {"this_property": ["Our DFT code, r²SCAN+rVV10 single point with density of states (56 atoms, 60 k-points, 315-point k-mesh for the density of states): 1.8 min on 16 vCPUs (AMD EPYC)."]}}